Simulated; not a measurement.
{"film": "amorphous In–Ga oxide (In:Ga = 2:1)", "defect": "one added H", "series": "Added H atoms in amorphous In–Ga oxide (In:Ga = 2:1), from site to site", "method": "Plane-wave PAW DFT in our DFT code, at the one k-point (¼, ¼, ¼) and at the film's own fixed lattice. r²SCAN found the structures, with the middle of a smooth cutoff at 330 eV in the searches and then at 540 eV. HSE06, DD-PBE0 and HISS are single points at those structures, at 510 eV. DD-PBE0 has 1/ε∞ = 0.259 of exact exchange, by the film's calculated ε∞, and HISS is a double range-separated hybrid. An even number of electrons was relaxed without spin, and then tested for a lower magnetic state in r²SCAN, but in the hybrids only at saddles with a narrow gap. \"HSE06, relaxed\" is no single point, but has each structure converged again in HSE06. At each charge DFT relaxed starting structures about the site, and for a full shell that stayed there a learned potential proposed more. The lowest form at the site was taken, which needn't be the lowest in the cell. Where hops were searched, it then settled, step by step, into any lower minimum that it reaches with its electrons kept, either over less than 0.2 eV or, if that minimum is no hop away, by a way no higher than its lowest hop. Values are for the settled form unless they say otherwise. H was searched throughout one sphere, of radius 3.5 Å about an O, so its forms lie at different places. At +1 it's a hydroxyl. At −1 it was searched as H⁻ on metal, and separately as a hydroxyl beside two electrons that metals trap within 4.2 Å of the H, and a level takes the lower of those in each method unless it says otherwise. That second search mostly began by drawing two metals together as the O between them made way. It had no learned potential, hops or settling, so how fast its form arises is unknown, and charge 0 wasn't started from it. A hop moves an O or H by over 1.5 Å to another site, or changes what an H is bonded to. It keeps any trapped electrons at every minimum and saddle on its way, and in r²SCAN has a barrier back of at least 0.15 eV. Its barrier is r²SCAN's highest saddle over the start, with no zero-point energy or correction for images. Where it has several, those within 0.1 eV of that one were tested too, and some lower ones, as where its prefactor is large. Its rate adds the waiting time over any of them that lengthens the wait by a quarter or more in some method. An untested one may still be the slowest. A rate is along that one way, and counts no time in any minimum but the start. A hop's end may fall further. A single hop may be undone, so these aren't the activation energies of diffusion. Climbing-image nudged elastic bands (NEBs) ran towards the likeliest neighbouring minima. A saddle was sought at each hump, and any that converged was relaxed down both sides, until saddles, or NEBs with no hump, joined the two ends, or a few rounds had run. The lowest hops found are given, with each sort of end in turn. Rates are from harmonic transition-state theory with quantum modes and no thermal expansion, times Skodje and Truhlar's tunnelling factor for a parabolic barrier. A prefactor is one saddle's rate divided by exp(−barrier/kT), so it includes the zero-point energy, which the barrier leaves out. Every method's rate has r²SCAN's prefactor, in which any other mode within 15 cm⁻¹ of zero counts as 15. The modes are the whole cell's, at the lower cutoff. Structures and charges are r²SCAN's. In, Ga and Zn count as bonded to O within 2.65, 2.35 and 2.5 Å, and to H within 2.45, 2.2 and 2.25. A bond to O is broken or made if it passes that by 0.15 Å on both sides. Coordinates are in Å from the O, the vacant site, the H or the middle of two H.", "film's_making": "The film is modelled by 8 cubic, periodic and stoichiometric cells of 180 atoms, with no surface and no hydrogen of their own. A learned potential cooled each from a melt, at 10 K/ps from 1,900 to 700 K, at no pressure. r²SCAN relaxed the cells to zero pressure, though a cube keeps a shear stress of about 1 GPa, and aged them: it put a vacancy (neutral, and +2) or a proton at each O, or a hydride beside each metal atom, relaxed, undid that and relaxed again, and kept any form that was over 0.04 eV lower with no O–O or metal–metal bond. A wider search can still find lower ones. A sputtered or ALD film isn't made so, and its structure may differ.", "known_errors": "At 34 sites r²SCAN's search was repeated with twice the effort and another seed. Of their 50 lowest barriers, 37 stayed within 0.05 eV. The rest moved by a median of 24%, and three several-fold, mostly as the defect began in another form. At the full cutoff and with opposite finite differences, 12 hops' r²SCAN prefactors moved by 0.08 of a decade (root mean square; 20%), but the harmonic approximation itself wasn't tested. Converged again in cells eight times as large, in r²SCAN at the lower cutoff, 61 barriers moved by 0.10 eV (root mean square; 12% of their mean), and most where the defect rearranges the film widely. Nine more had saddles whose filled level lay over r²SCAN's conduction edge or within 0.3 eV of it, and at least four of those ionised. Even with their electrons kept at the defect, the nine fell by 25% on average (17% in HSE06 at those structures), and two by over 75%. At the same structures, 31 r²SCAN barriers differed in VASP by 0.05 eV (root mean square; 6%). Against the RPA at the same structures, 36 barriers of defects with H were on average 12% lower in r²SCAN, and 7 to 8% in HSE06 and DD-PBE0, while HISS's scattered by 12%. For 24 of bare vacancies, the root mean square difference was 5% in HSE06 and DD-PBE0, 10% in r²SCAN and 14% in HISS. ", "lab_check": "We found no measurement of single hops in a film, or of H⁻'s, so only H⁺'s long-range diffusion was tested. For H⁺ in crystalline In₂O₃, HSE06's diffusivity at 450 °C was 6 times the measured one, within our bar of 30 times, but its activation energy was 44% (0.21 eV) too high, which misses our bar of 25%. In amorphous InGaZnO₄, HSE06's diffusivity (a geometric mean of eight cells) was off from four measured ones by a factor of 12 (from the logarithms' root mean square), within the bar of 30, being about 12 times too low at 100 °C and 19 times too high at 400. Its activation energy was 54% (0.44 eV) over the slope through those four, which misses the bar of 25%, and the other methods' were 46 to 68% over. The search was widened after the first comparison, in which HSE06 had a factor of 14 and 61%. The four are from one study, by way of a later paper's figure, of films rich in H whose ratio we took to be 1:1:1, and don't lie on one line: deuterium's slope up to 200 °C is 0.89 eV, and H's from 300 °C is 1.29. In crystalline ZnO, where we set no bar as measured slopes disagree, HSE06's diffusivity at 300 °C was about 85 times two measured ones, which traps may lower. Models of films' anneals and transistors' drift that were built on like calculations have missed their tests against measurements.", "cell": {"atoms": "In48 Ga24 O108", "side_Å": 13.19, "film's_density_g/cm³": 6.44}, "site": "cell 3, site 81, an O that was chosen at random, apart from its cell's others", "charges": [{"charge": "+1", "start": {"hydrogen_is": "a hydroxyl", "hydrogen": [{"nearest_O_Å": 0.969, "next_O_Å": 2.3, "between_those_O_Å": 2.66, "nearest_O's_metals": "In at 2.03 Å (4 O), In at 2.17 Å (6 O)", "Bader_charge_e": 0.58}]}, "search": "32 relaxations at neighbouring places, 61 NEBs and 68 saddles", "hops": [{"hop": "the proton moves to another O", "saddles_on_the_way": 4, "at_the_highest": "a rearrangement on the way", "H_moves_Å": [1.37], "film's_change": {"furthest_move": "O by 1.82 Å", "move_over_0.5_Å": "6 O and 1 In", "bonds_broken": "5 In–O and 2 Ga–O", "bonds_made": "4 In–O and 2 Ga–O"}, "saddle": {"its_unstable_mode_moves_most": "Ga", "hydrogen": [{"nearest_O_Å": 0.967, "next_O_Å": 2.23, "between_those_O_Å": 3.07, "nearest_O's_metals": "Ga at 1.91 Å (6 O), In at 2.15 Å (6 O)", "Bader_charge_e": 0.59}], "moving_O's_metals": "In at 2.17 Å (6 O), Ga at 2.19 Å (5 O), In at 2.24 Å (6 O), In at 2.43 Å (6 O)", "atoms_within_3.5_Å_of_the_moving_O_xyz": "O 0.00 0.00 0.00; In 0.62 -2.07 0.19; Ga 2.16 0.29 -0.16; In -1.29 0.79 -1.66; In -1.29 0.84 1.88; O 1.90 -0.86 1.51; H -2.22 -1.44 -0.43; O 2.02 -1.27 -1.29; O -2.14 -1.16 -1.36; O -2.18 1.87 0.08; O 0.51 1.73 2.28; O 0.33 0.57 -3.22; O 2.51 1.57 -1.50; Ga 2.00 0.69 2.62; O -0.72 2.82 -1.80; Ga 1.53 -0.80 -3.01", "imaginary_wavenumber_cm⁻¹": 84}, "end": {"hydrogen_is": "a hydroxyl", "hydrogen": [{"nearest_O_Å": 0.967, "next_O_Å": 2.24, "between_those_O_Å": 3.07, "nearest_O's_metals": "Ga at 1.91 Å (6 O), In at 2.16 Å (6 O)", "Bader_charge_e": 0.59}]}, "end_over_the_start_eV": {"r²SCAN": 0.39, "HSE06": 0.37, "DD-PBE0": 0.37, "HISS": 0.35, "HSE06, relaxed": 0.35}, "barrier_eV": {"r²SCAN": 0.56, "HSE06": 0.65, "DD-PBE0": 0.67, "HISS": 0.81, "HSE06, relaxed": 0.65}, "barrier's_range_across_methods": {"eV": 0.25, "percent_of_their_mean": 38}, "repeats": [{"method": "Exact exchange with RPA correlation in our DFT code, on r²SCAN's orbitals, with a screening cutoff of 200 eV and at the same k-point and structures. The program warns of so coarse a mesh, but in one InGaZnO₄ cell a 2×2×2 one moved a level and two barriers by under 0.01 eV (about 1% of a barrier).", "barrier_eV": 0.68}], "zero-point_change_eV": -0.09, "rates": {"100 °C": {"prefactor_THz": 2000.0, "log10_of_the_rate_per_second": {"r²SCAN": 7.7, "HSE06": 6.5, "DD-PBE0": 6.3, "HISS": 4.3, "HSE06, relaxed": 6.5}, "range_in_decades": 3.4, "H's_rate_over_D's": 1.1}, "250 °C": {"prefactor_THz": 1500.0, "log10_of_the_rate_per_second": {"r²SCAN": 9.8, "HSE06": 8.9, "DD-PBE0": 8.7, "HISS": 7.3, "HSE06, relaxed": 8.9}, "range_in_decades": 2.4, "H's_rate_over_D's": 1.1}, "400 °C": {"prefactor_THz": 1300.0, "log10_of_the_rate_per_second": {"r²SCAN": 10.9, "HSE06": 10.2, "DD-PBE0": 10.1, "HISS": 9.0, "HSE06, relaxed": 10.2}, "range_in_decades": 1.9, "H's_rate_over_D's": 1.0}}, "notes": ["Its prefactor is unusually large, as the modes are much softer at the saddle. The harmonic rate may be too high, or another of its saddles may limit it."]}, {"hop": "the proton moves to another O", "saddles_on_the_way": 1, "H_moves_Å": [1.39], "film's_change": {"furthest_move": "O by 0.97 Å", "move_over_0.5_Å": "1 O", "bonds_broken": "1 In–O", "bonds_made": "1 In–O"}, "saddle": {"its_unstable_mode_moves_most": "H", "hydrogen": [{"nearest_O_Å": 1.146, "next_O_Å": 1.34, "between_those_O_Å": 2.38, "nearest_O's_metals": "Ga at 1.91 Å (5 O), In at 2.19 Å (6 O), In at 2.31 Å (6 O)", "Bader_charge_e": 0.6}], "atoms_within_3.5_Å_of_the_moving_H_xyz": "H 0.00 0.00 0.00; O -0.85 0.52 0.56; O 1.32 -0.06 -0.23; In 0.98 1.67 0.91; Ga -1.15 -0.57 2.10; O 0.66 -1.08 2.17; O 0.08 2.23 -1.19; In -2.01 1.97 -0.81; In 2.27 -1.40 -1.33; O 0.03 -2.98 -0.22; O -2.37 -1.62 1.03; O 0.85 -0.85 -2.84; Ga 0.95 -2.70 1.38; Ga -1.79 -2.74 -0.35; In 0.88 1.18 -3.05", "imaginary_wavenumber_cm⁻¹": 775}, "end": {"hydrogen_is": "a hydroxyl", "hydrogen": [{"nearest_O_Å": 0.969, "next_O_Å": 2.54, "between_those_O_Å": 2.65, "nearest_O's_metals": "Ga at 1.96 Å (5 O), In at 2.18 Å (6 O), In at 2.46 Å (7 O)", "Bader_charge_e": 0.57}]}, "end_over_the_start_eV": {"r²SCAN": 0.41, "HSE06": 0.48, "DD-PBE0": 0.49, "HISS": 0.57, "HSE06, relaxed": 0.48}, "barrier_eV": {"r²SCAN": 0.69, "HSE06": 0.67, "DD-PBE0": 0.68, "HISS": 0.71, "HSE06, relaxed": 0.67}, "barrier's_range_across_methods": {"eV": 0.04, "percent_of_their_mean": 6}, "zero-point_change_eV": -0.1, "rates": {"100 °C": {"prefactor_THz": 170.0, "log10_of_the_rate_per_second": {"r²SCAN": 4.9, "HSE06": 5.2, "DD-PBE0": 5.1, "HISS": 4.7, "HSE06, relaxed": 5.2}, "range_in_decades": 0.6, "H's_rate_over_D's": 4.0}, "250 °C": {"prefactor_THz": 61.0, "log10_of_the_rate_per_second": {"r²SCAN": 7.1, "HSE06": 7.3, "DD-PBE0": 7.2, "HISS": 7.0, "HSE06, relaxed": 7.4}, "range_in_decades": 0.4, "H's_rate_over_D's": 2.8}, "400 °C": {"prefactor_THz": 35.0, "log10_of_the_rate_per_second": {"r²SCAN": 8.4, "HSE06": 8.5, "DD-PBE0": 8.5, "HISS": 8.2, "HSE06, relaxed": 8.6}, "range_in_decades": 0.3, "H's_rate_over_D's": 2.3}}}, {"hop": "the proton moves to another O", "saddles_on_the_way": 2, "at_the_highest": "a rearrangement on the way", "H_moves_Å": [1.75], "film's_change": {"furthest_move": "Ga by 1.30 Å", "move_over_0.5_Å": "2 Ga, 5 O and 2 In", "bonds_broken": "2 In–O and 4 Ga–O", "bonds_made": "2 In–O and 3 Ga–O"}, "saddle": {"its_unstable_mode_moves_most": "Ga", "hydrogen": [{"nearest_O_Å": 0.975, "next_O_Å": 1.87, "between_those_O_Å": 2.57, "nearest_O's_metals": "Ga at 2.06 Å (5 O), In at 2.17 Å (7 O), In at 2.19 Å (6 O)", "Bader_charge_e": 0.6}], "moving_O's_metals": "Ga at 1.82 Å (4 O), In at 2.12 Å (6 O), In at 2.21 Å (6 O)", "atoms_within_3.5_Å_of_the_moving_O_xyz": "O 0.00 0.00 0.00; Ga -0.27 -1.44 1.07; In 0.93 1.65 0.96; In -1.24 1.06 -1.49; Ga 1.89 -0.05 -1.90; O 1.36 0.25 2.50; O 2.18 1.64 -0.89; O 0.49 0.93 -2.74; O -0.84 -2.84 0.05; O -1.93 -0.98 -2.08; O -0.47 2.91 -0.65; O 1.74 -2.25 1.05; Ga -0.79 -2.38 -1.73; O 1.04 -1.97 -2.17; O -2.97 1.09 -0.40; O -2.63 -1.49 1.66; O -0.25 -2.04 2.82", "imaginary_wavenumber_cm⁻¹": 101}, "end": {"hydrogen_is": "a hydroxyl", "hydrogen": [{"nearest_O_Å": 0.973, "next_O_Å": 1.98, "between_those_O_Å": 2.79, "nearest_O's_metals": "Ga at 2.09 Å (5 O), In at 2.15 Å (7 O), In at 2.19 Å (5 O)", "Bader_charge_e": 0.61}]}, "end_over_the_start_eV": {"r²SCAN": 0.56, "HSE06": 0.57, "DD-PBE0": 0.58, "HISS": 0.63, "HSE06, relaxed": 0.57}, "barrier_eV": {"r²SCAN": 0.88, "HSE06": 0.99, "DD-PBE0": 1.01, "HISS": 1.19, "HSE06, relaxed": 0.99}, "barrier's_range_across_methods": {"eV": 0.31, "percent_of_their_mean": 31}, "zero-point_change_eV": -0.07, "rates": {"100 °C": {"prefactor_THz": 130.0, "log10_of_the_rate_per_second": {"r²SCAN": 2.2, "HSE06": 0.8, "DD-PBE0": 0.5, "HISS": -2.0, "HSE06, relaxed": 0.7}, "range_in_decades": 4.2, "H's_rate_over_D's": 1.1}, "250 °C": {"prefactor_THz": 95.0, "log10_of_the_rate_per_second": {"r²SCAN": 5.5, "HSE06": 4.4, "DD-PBE0": 4.3, "HISS": 2.5, "HSE06, relaxed": 4.4}, "range_in_decades": 3.0, "H's_rate_over_D's": 1.1}, "400 °C": {"prefactor_THz": 81.0, "log10_of_the_rate_per_second": {"r²SCAN": 7.3, "HSE06": 6.5, "DD-PBE0": 6.4, "HISS": 5.0, "HSE06, relaxed": 6.5}, "range_in_decades": 2.3, "H's_rate_over_D's": 1.1}}}]}, {"charge": "−1", "start": {"hydrogen_is": "H on metal", "hydrogen": [{"nearest_O_Å": 2.219, "its_metals": "In at 1.78 Å (4 O), In at 2.00 Å (4 O)", "Bader_charge_e": -0.41}]}, "search": "22 relaxations at neighbouring places, 17 NEBs and 16 saddles", "ionising": "It can give electrons to the conduction band, as it becomes a hydroxyl. In r²SCAN the lowest such way found has its top 0.93 eV over the start. That is only an upper bound, and has no rate, since the band lies well over its true edge at this k-point.", "hops": [{"hop": "H moves among the metals", "saddles_on_the_way": 3, "H_moves_Å": [3.74], "film's_change": {"furthest_move": "In by 1.07 Å", "move_over_0.5_Å": "2 In, 6 O and 2 Ga", "bonds_broken": "2 In–O and 4 Ga–O", "bonds_made": "4 In–O and 1 Ga–O"}, "saddle": {"its_unstable_mode_moves_most": "H", "hydrogen": [{"nearest_O_Å": 2.052, "its_metals": "In at 1.71 Å (4 O)", "Bader_charge_e": -0.28}], "atoms_within_3.5_Å_of_the_moving_H_xyz": "H 0.00 0.00 0.00; In -1.62 -0.03 0.56; O 1.66 1.05 -0.58; O -0.85 -2.22 0.47; Ga 0.90 2.26 0.58; O -0.94 2.27 0.91; O 0.20 -0.27 -2.61; In -0.49 -2.10 -1.65; Ga 0.98 1.35 -2.29; O 2.17 -1.61 1.41; O 1.44 1.72 2.27; O -2.93 1.18 -0.51; In 0.46 -2.69 2.17", "imaginary_wavenumber_cm⁻¹": 86}, "end": {"hydrogen_is": "H on metal", "hydrogen": [{"nearest_O_Å": 2.581, "its_metals": "In at 1.83 Å (4 O), In at 1.99 Å (4 O)", "Bader_charge_e": -0.43}]}, "end_over_the_start_eV": {"r²SCAN": 0.46, "HSE06": 0.44, "DD-PBE0": 0.44, "HISS": 0.4, "HSE06, relaxed": 0.44}, "barrier_eV": {"r²SCAN": 0.89, "HSE06": 0.86, "DD-PBE0": 0.86, "HISS": 0.84, "HSE06, relaxed": 0.84}, "barrier's_range_across_methods": {"eV": 0.06, "percent_of_their_mean": 7}, "repeats": [{"method": "Exact exchange with RPA correlation in our DFT code, on r²SCAN's orbitals, with a screening cutoff of 200 eV and at the same k-point and structures. The program warns of so coarse a mesh, but in one InGaZnO₄ cell a 2×2×2 one moved a level and two barriers by under 0.01 eV (about 1% of a barrier).", "barrier_eV": 0.96}], "zero-point_change_eV": 0.0, "rates": {"100 °C": {"prefactor_THz": 39.0, "log10_of_the_rate_per_second": {"r²SCAN": 1.5, "HSE06": 2.0, "DD-PBE0": 2.0, "HISS": 2.3, "HSE06, relaxed": 2.2}, "range_in_decades": 0.8, "H's_rate_over_D's": 1.2}, "250 °C": {"prefactor_THz": 45.0, "log10_of_the_rate_per_second": {"r²SCAN": 5.1, "HSE06": 5.4, "DD-PBE0": 5.4, "HISS": 5.6, "HSE06, relaxed": 5.5}, "range_in_decades": 0.5, "H's_rate_over_D's": 1.1}, "400 °C": {"prefactor_THz": 48.0, "log10_of_the_rate_per_second": {"r²SCAN": 7.0, "HSE06": 7.3, "DD-PBE0": 7.2, "HISS": 7.4, "HSE06, relaxed": 7.4}, "range_in_decades": 0.4, "H's_rate_over_D's": 1.1}}}, {"hop": "H moves among the metals", "saddles_on_the_way": 2, "H_moves_Å": [4.17], "film's_change": {"furthest_move": "O by 1.12 Å", "move_over_0.5_Å": "8 O, 2 Ga and 2 In", "bonds_broken": "2 In–O and 3 Ga–O", "bonds_made": "3 In–O and 1 Ga–O"}, "saddle": {"its_unstable_mode_moves_most": "H", "hydrogen": [{"nearest_O_Å": 2.179, "its_metals": "In at 1.80 Å (5 O), In at 1.89 Å (5 O), In at 2.33 Å (6 O)", "Bader_charge_e": -0.45}], "atoms_within_3.5_Å_of_the_moving_H_xyz": "H 0.00 0.00 0.00; In 1.39 0.77 -0.86; In -0.42 0.35 1.81; O -1.88 -0.83 0.72; O 0.86 -1.06 -1.81; In -0.87 -2.01 -0.78; O 0.07 2.42 -0.60; O 1.61 1.24 1.53; O 0.72 -1.30 2.15; O 3.36 0.11 -0.11; In 2.74 -0.58 1.97; O -1.07 2.21 2.41; O -1.98 -1.11 -2.63", "imaginary_wavenumber_cm⁻¹": 104}, "end": {"hydrogen_is": "H on metal", "hydrogen": [{"nearest_O_Å": 2.198, "its_metals": "In at 1.81 Å (5 O), In at 2.05 Å (5 O), In at 2.36 Å (6 O)", "Bader_charge_e": -0.44}]}, "end_over_the_start_eV": {"r²SCAN": 0.89, "HSE06": 0.84, "DD-PBE0": 0.84, "HISS": 0.77}, "barrier_eV": {"r²SCAN": 1.18, "HSE06": 1.17, "DD-PBE0": 1.17, "HISS": 1.14, "HSE06, relaxed": 1.17}, "barrier's_range_across_methods": {"eV": 0.04, "percent_of_their_mean": 4}, "zero-point_change_eV": 0.02, "rates": {"100 °C": {"prefactor_THz": 36.0, "log10_of_the_rate_per_second": {"r²SCAN": -2.4, "HSE06": -2.2, "DD-PBE0": -2.2, "HISS": -1.8, "HSE06, relaxed": -2.2}, "range_in_decades": 0.6, "H's_rate_over_D's": 0.9}, "250 °C": {"prefactor_THz": 49.0, "log10_of_the_rate_per_second": {"r²SCAN": 2.3, "HSE06": 2.5, "DD-PBE0": 2.4, "HISS": 2.7, "HSE06, relaxed": 2.4}, "range_in_decades": 0.4, "H's_rate_over_D's": 1.0}, "400 °C": {"prefactor_THz": 57.0, "log10_of_the_rate_per_second": {"r²SCAN": 4.9, "HSE06": 5.0, "DD-PBE0": 5.0, "HISS": 5.2, "HSE06, relaxed": 5.0}, "range_in_decades": 0.3, "H's_rate_over_D's": 1.0}}, "notes": ["At the end, relaxing in HSE06 led to another structure, with a move of 0.5 Å, so that has no value."]}]}], "note_on_the_runs": "A run of rough relaxations has up to four, with the time of all and the steps of the longest.", "run_times": ["rough r²SCAN relaxations of a search, in our DFT code, 16 runs (181 atoms): 109 to 1,563 s each on 4 vCPUs (AMD EPYC, Intel Xeon).", "rough r²SCAN bands, with their saddles and descents, in our DFT code, 52 runs (181 atoms): 104 to 3,065 s each on 8 vCPUs (AMD EPYC, Intel Xeon).", "rough r²SCAN bands, with their saddles and descents, in our DFT code, 26 runs (181 atoms): 222 to 5,195 s each on 4 vCPUs (AMD EPYC, Intel Xeon).", "r²SCAN saddle search and single point, in our DFT code, 6 runs (181 atoms): 422 to 1,477 s each on 8 vCPUs (AMD EPYC, Intel Xeon).", "single points in HSE06, DD-PBE0, HISS, with the search for lower states, in our DFT code, 10 runs (181 atoms): 42 to 65 s each on one H100.", "HSE06 saddle search and single point, in our DFT code, 5 runs (181 atoms): 33 to 40 s each on one H100.", "r²SCAN relaxation and single point, in our DFT code, 5 runs (181 atoms): 225 to 1,334 s each on 8 vCPUs (AMD EPYC, Intel Xeon).", "HSE06 relaxation and single point, in our DFT code, 5 runs (181 atoms): 25 to 36 s each on one H100.", "the whole cell's rough r²SCAN force constants, by finite differences, in our DFT code, 8 runs (181 atoms): 224 to 300 s each on one H100.", "single point with r²SCAN, then the RPA, in our DFT code, 4 runs (181 atoms): 327 to 331 s each on one H100.", "single points in r²SCAN, HSE06, DD-PBE0, HISS, with the search for lower states, in our DFT code, 2 runs (181 atoms): 47 to 62 s each on one H100."]}